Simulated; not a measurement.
{"formula": "NaLuS2", "space_group": "R-3m", "property": "relaxed structure and ground state", "method": {"name": "rev-vdW-DF2", "program": "VASP 6.6.1", "in_general": "The crystal is relaxed with density functional theory in VASP, a plane-wave PAW code, using rev-vdW-DF2, a nonlocal van der Waals functional, with spin. DFT starts from a learned potential's guess (PET-MAD or PET-OMat) where that lies near the starting structure, and from the starting structure too where the guess goes far. A few collinear magnetic orders are tried wherever a moment survives, and the relaxation keeps the starting symmetry unless such an order lowers it. All this is at 0 K, for perfectly ordered crystals, without zero-point energy, spin–orbit coupling or a Hubbard U. VASP gives the energies, forces and stresses, and our own optimiser moves the atoms and the cell, with the stress corrected for the finite cutoff."}, "structure": {"cell": {"a": 3.877, "c": 19.778}, "sites": [["Na", "3a", 0, 0, 0], ["Lu", "3b", 0, 0, 0.5], ["S", "6c", 0, 0, 0.2419]], "relaxed_in": "rev-vdW-DF2", "starting_structure": "a measured one from the Crystallography Open Database", "before_relaxation": {"space_group": "R-3m", "cell": {"a": 3.891, "c": 19.85}, "sites": [["Na", "3a", 0, 0, 0], ["Lu", "3b", 0, 0, 0.5], ["S", "6c", 0, 0, 0.2415]]}}, "values": {"volume_Å3_per_atom": 21.45, "density_g_per_cm3": 5.07, "formation_energy_eV_per_atom": -1.915, "band_gap_eV": 2.19, "least_direct_gap_eV": 3.15, "magnetic_order": "none"}, "measured": ["Measured at 300 K: a = 3.891 Å and c = 19.850 Å (Fábry et al., Acta Crystallographica C, 2014; COD 2019541). The relaxed volume is 1.1% smaller. In the measured cell, the relaxed fractional coordinates put every atom within 0.01 Å of its measured place."], "notes_on_the_results": {"notes": ["Relaxed NaLuS₂: space group R-3m, 4 atoms in the primitive cell, 21.45 Å³ per atom, 5.07 g/cm³", "Neighbours: Na has 6 S at 2.88 Å [NaS₆ octahedron, angles 85 to 95°]. Lu has 6 S at 2.69 Å [LuS₆ octahedron]. S has 3 Lu at 2.69 Å and 3 Na at 2.88 Å. The shortest Na–Na distance is 3.88 Å, Lu–Lu 3.88 Å and Na–Lu 3.98 Å.", "Formation energy: −1.915 eV per atom, from bcc Na (space group Im-3m), hcp Lu (space group P6_3/mmc) and orthorhombic S₈ (space group Fddd).", "Magnetism: no moments survive from a start with parallel spins.", "Band gap (rev-vdW-DF2): 2.19 eV, indirect, from Γ to the zone-boundary point k = (0, 0.5, 1). The least direct gap is 3.15 eV, at the zone-boundary point k = (0, 0.5, 1). Here k is in the reciprocal axes of the conventional cell."]}, "run_times": {"this_calculation": ["VASP, rev-vdW-DF2 single point, 2 runs (4 atoms): 22 s (64 k-points, spin-polarised, light settings) and 31 s (256 k-points) on 16 vCPUs (AMD EPYC).", "The learned potential PET-OMat, finite-difference Hessian to precondition DFT's relaxation (4 atoms): 11 s on 4 vCPUs (Intel Xeon).", "VASP, rev-vdW-DF2 relaxation (4 atoms, 64 k-points, 3 steps): 40 s on 16 vCPUs (AMD EPYC).", "VASP, rev-vdW-DF2 single point with band energies (4 atoms, 108 k-points, bands at 96 k-points): 50 s on 16 vCPUs (AMD EPYC).", "Together these used 39 vCPU-minutes."]}}